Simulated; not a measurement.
{"formula": "Ag4Te2S", "space_group": "C2/m", "property": "Bader charges", "method": {"name": "r²SCAN, with Bader's analysis of the density", "program": "our DFT code", "known_error": "In our tests on over 100 crystals, our DFT code's and VASP's mean charges of an element differed by 0.01 e in the median, and by about 0.3 e at most, in perchlorates, where our DFT code's match a calculation with all the electrons."}, "notes": ["Sites are numbered by element in the order of the structure's list, and are given only where an element's atoms differ by 0.05 e or more.", "A Bader charge is not an oxidation state: in a salt it's usually smaller, and in an alloy it also counts how the atoms share the space.", "Our own script averages the atoms' charges, and gives any maximum of the density on a bond between two like atoms of a non-metal or metalloid to those atoms.", "Electrons between the atoms, as in an electride, count as an atom's unless the density has a maximum there.", "The values leave out spin–orbit coupling.", "The remaining notes are on the crystal's structure and ground state.", "r²SCAN puts Cu's and Ag's filled d levels too high, so such a compound's gap is typically 0.6 to 1.1 eV too narrow, and can close."], "structure": {"cell": {"a": 12.354, "b": 4.41, "c": 7.19, "beta": 123.67}, "sites": [["Ag", "4i", 0.1596, 0, 0.876], ["Ag", "4i", 0.3627, 0, 0.7986], ["Te", "4i", 0.3609, 0, 0.3931], ["S", "2a", 0, 0, 0]], "relaxed_in": "r²SCAN", "starting_structure": "a calculated one from the Alexandria database"}, "values": {"mean_charges_e": {"Ag": 0.27, "Te": -0.14, "S": -0.79}, "charges_of_unlike_sites_e": {"Ag1": 0.22, "Ag2": 0.32}, "mean_basin_volumes_Å3": {"Ag": 19.5, "Te": 31.2, "S": 22.7}}, "ground_state": {"method": "r²SCAN", "program": "our DFT code", "energy_above_hull_meV_per_atom": 47, "magnetic_order": "none"}, "run_times": {"this_property": ["Our DFT code, r²SCAN single point with Bader charges (7 atoms, 576 k-points): 13 s on 16 vCPUs (AMD EPYC)."]}}